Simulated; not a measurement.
{"material": "amorphous SiO₂/largely crystalline HfO₂ with an oxide layer of 75% Rb and 25% Ga", "family": "dipole layers between amorphous silica and largely crystalline hafnia", "design": {"dopant": "Ga", "codopant": "Rb", "share": 75}, "added_cations_1e14_per_cm2": {"Ga": 1.81, "Rb": 5.44}, "method": "Learned potentials made this structure. NEP89 quenched the two films, and PET-MAD relaxed them, and then, with every mass set to 25 u, melted the middle of the stack at 5000 K, held it at 3200 K for 4.5 ps, cooled it to 1400 K in 9 ps and then to 100 K, and relaxed it. r²SCAN at 500 eV (PAW, Γ point, dipole correction) then relaxed it for up to 12 steps, towards 0.12 eV/Å. Atoms tagged 0 stayed where the potentials put them, and those tagged 2 moved as one body. The undoped stacks' and crystalline oxides' values were calculated beforehand in the DFT code, with the same PAW files. A threshold shift is the vacuum step of a blank, which is the same stack with a layer of HfO₂, less this stack's.", "check_against_measurements": "This method missed its check: for six elements, differences between mean shifts were 0.32 V off, where 0.25 was allowed and predicting no change gives 0.44. That supports a large change's direction, and not its size. The other quantities are unchecked. No measured shift was compared for Ga. No measured shift was compared for Rb.", "limits": "There is no silicon channel, gate metal or fixed charge, and the layer was put at the interface by hand. The potentials have no explicit long-range electrostatics. PET-MAD's energies favour large dipoles more than r²SCAN's do, so it probably exaggerates differences between layers. The slab's free faces can set its gap. The melt's height is fixed by an assumed volume for each oxide, which the added thickness mostly repeats.", "note": "This is one small glass. Its step scatters from glass to glass by 0.6 to 1.2 V, depending on the layer, so only the mean of many is a prediction. A state's shares are as the DFT code divides it among the atoms, and another division would give other shares.", "zero_of_the_shifts": "The blank only adds HfO₂ to HfO₂, which should shift nothing, yet its vacuum step lies 0.26 ± 0.05 V from that of the stack with no layer, for an unknown cause. So the zero of these shifts is unsure by about that much, and those from the blank were mostly more negative than the measured ones.", "threshold_shift_of_all_cells_V": {"mean": -1.394, "standard_error": 0.114, "cells": 125, "mean_from_the_stack_with_no_layer": -1.127}, "r2SCAN": {"vacuum_step_hafnia_less_silica_eV": -0.38, "slab_gap_eV": 3.752, "highest_filled_state_shares": {"O": 0.95, "Si": 0.0, "Hf": 0.05, "Rb": 0.0, "Ga": 0.0}, "lowest_empty_state_shares": {"O": 0.57, "Si": 0.1, "Hf": 0.08, "Rb": 0.18, "Ga": 0.07}, "threshold_shift_V": -0.909, "largest_force_left_eV_per_angstrom": 0.094, "dopants": {"Ga": {"effective_coordination_number": 3.9, "oxygen_bond_angstrom": 1.853, "share_of_its_oxygens_on_Si": 0.0, "share_of_its_oxygens_on_Hf": 0.86}, "Rb": {"effective_coordination_number": 5.26, "oxygen_bond_angstrom": 2.93, "share_of_its_oxygens_on_Si": 0.3, "share_of_its_oxygens_on_Hf": 0.7}}, "Si_O_Si_bridges": 47, "oxygens_on_one_Si": 3, "O_O_bonds": 0}, "structure_from_the_learned_potentials": {"cell_angstrom": [10.5, 10.5, 29.0], "elements": "O O O Si O Si Si Si Si O O O Si O O Si O O Si O Si O O Si O Si O Si O Si O O O O O Si O O Si O Si O O O O O O Si O O O O O O O Si O Si Si Si Si O Si O O O O O Si O O O O Hf O Hf Hf O O O O O O O O O Hf Hf O O O Hf O Hf O O O O Hf O Hf O O O Hf O Hf Hf O O O O Hf Hf Hf O Hf Hf O Hf O O O Hf Hf Hf O O O Hf O Hf O O O O O O O O Hf O O O Rb Rb O Rb Ga Rb Ga O O O Rb Rb O O", "tags": "10100111100101111100001100001000111111010101001000010001111010110101010022122122122221112121112222212211211121221221111211112212122111212111122211111111111111", "positions_angstrom": [[2.863, 5.229, 10.132], [8.64, 5.703, 7.449], [2.435, 9.801, 9.059], [5.654, 4.928, 6.639], [6.681, 10.021, 8.749], [5.949, 0.968, 9.032], [0.195, 4.456, 11.58], [2.581, 6.308, 11.343], [1.615, 4.812, 9.129], [6.353, 4.644, 8.086], [8.553, 8.902, 7.331], [0.629, 2.967, 12.148], [1.719, 0.686, 8.43], [8.56, 1.617, 11.743], [6.595, 5.908, 10.942], [9.184, 0.157, 11.398], [4.548, 0.82, 9.862], [0.283, 0.365, 11.74], [2.967, 1.622, 5.861], [2.766, 3.223, 5.55], [8.082, 9.222, 8.828], [2.188, 3.916, 7.919], [7.514, 7.839, 9.542], [1.24, 1.638, 11.328], [8.873, 7.211, 5.302], [7.969, 4.474, 8.296], [9.904, 9.843, 5.29], [2.728, 4.519, 6.504], [9.205, 5.027, 12.022], [0.227, 0.651, 5.831], [0.451, 7.987, 6.672], [4.494, 1.259, 5.368], [7.048, 3.563, 12.025], [9.093, 9.985, 9.883], [8.369, 4.392, 9.803], [3.099, 8.305, 9.268], [1.277, 1.613, 9.692], [6.743, 0.137, 11.442], [8.563, 2.838, 5.908], [2.763, 1.521, 11.822], [8.208, 5.837, 5.878], [6.797, 2.064, 9.871], [2.876, 1.287, 7.455], [5.317, 1.872, 12.199], [8.455, 3.114, 7.522], [5.592, 3.574, 5.774], [1.223, 5.657, 12.041], [9.53, 8.482, 6.118], [0.432, 0.506, 7.447], [6.58, 5.996, 5.831], [1.726, 0.815, 5.169], [2.232, 7.693, 10.526], [4.114, 5.325, 6.765], [0.811, 6.047, 8.458], [7.326, 1.817, 5.493], [6.993, 9.493, 12.521], [4.146, 9.857, 12.006], [4.234, 0.868, 11.476], [6.192, 7.426, 10.397], [1.43, 6.865, 7.206], [6.89, 1.93, 11.506], [1.761, 5.754, 6.055], [7.741, 4.759, 11.221], [0.442, 4.168, 10.012], [8.563, 4.352, 5.222], [3.639, 6.753, 12.478], [5.712, 1.647, 7.606], [4.723, 7.839, 9.697], [5.797, 2.002, 6.036], [8.656, 9.506, 12.524], [2.737, 7.598, 7.836], [9.898, 2.016, 5.527], [8.236, 2.992, 22.018], [9.71, 9.99, 23.402], [9.464, 1.985, 19.018], [9.712, 2.991, 23.402], [1.873, 8.24, 22.299], [4.669, 8.147, 19.111], [0.506, 4.739, 23.77], [2.986, 6.49, 22.015], [1.284, 5.981, 17.779], [5.707, 6.492, 21.821], [8.565, 1.242, 23.831], [3.314, 4.741, 23.829], [8.234, 6.494, 22.019], [4.417, 4.966, 19.418], [5.187, 2.744, 19.699], [4.436, 8.457, 13.373], [0.505, 8.241, 23.773], [9.529, 7.357, 18.806], [5.706, 9.991, 21.821], [5.911, 9.999, 19.684], [6.528, 6.738, 17.788], [0.603, 6.559, 19.687], [0.459, 2.99, 21.814], [5.754, 1.24, 23.778], [2.988, 2.991, 22.014], [8.565, 8.243, 23.831], [4.46, 2.99, 23.405], [4.348, 0.846, 19.704], [7.123, 1.242, 22.306], [3.313, 1.242, 23.828], [4.926, 7.345, 15.114], [3.708, 4.805, 16.35], [7.125, 4.742, 22.305], [3.12, 7.722, 16.876], [5.737, 6.507, 19.724], [2.23, 9.433, 16.173], [0.457, 9.99, 21.816], [6.301, 2.633, 18.145], [0.457, 6.491, 21.816], [8.566, 4.743, 23.83], [8.467, 6.052, 17.776], [7.121, 8.242, 22.308], [1.875, 4.739, 22.299], [1.636, 1.397, 20.076], [2.858, 4.624, 18.14], [2.68, 1.169, 18.391], [8.176, 4.166, 17.161], [4.457, 9.99, 23.406], [6.925, 8.246, 20.25], [1.465, 0.622, 16.898], [1.729, 4.768, 20.13], [8.018, 3.273, 18.89], [1.874, 1.241, 22.298], [9.71, 6.491, 23.402], [1.639, 6.201, 14.884], [5.754, 4.74, 23.775], [9.231, 6.443, 16.032], [4.458, 6.489, 23.405], [5.709, 2.99, 21.82], [5.075, 8.384, 17.18], [1.626, 8.097, 20.178], [3.866, 10.163, 17.244], [3.312, 8.241, 23.827], [2.951, 9.307, 14.354], [0.505, 1.242, 23.77], [6.884, 1.277, 20.197], [6.943, 4.692, 20.076], [1.453, 3.116, 17.978], [0.443, 3.098, 19.687], [2.985, 9.991, 22.015], [8.234, 9.992, 22.018], [5.753, 8.241, 23.78], [8.616, 9.903, 16.031], [5.136, 1.956, 15.738], [3.804, 2.774, 18.185], [0.765, 3.382, 15.264], [3.329, 6.379, 15.54], [6.899, 5.249, 14.698], [0.54, 6.79, 16.235], [6.262, 9.515, 13.95], [6.271, 8.13, 11.905], [9.594, 4.709, 19.32], [0.568, 8.208, 13.074], [9.774, 9.906, 19.501], [6.457, 9.728, 17.76], [0.452, 8.606, 16.091]]}, "structure_after_r2SCAN": {"cell_angstrom": [10.5, 10.5, 29.0], "elements": "O O O Si O Si Si Si Si O O O Si O O Si O O Si O Si O O Si O Si O Si O Si O O O O O Si O O Si O Si O O O O O O Si O O O O O O O Si O Si Si Si Si O Si O O O O O Si O O O O Hf O Hf Hf O O O O O O O O O Hf Hf O O O Hf O Hf O O O O Hf O Hf O O O Hf O Hf Hf O O O O Hf Hf Hf O Hf Hf O Hf O O O Hf Hf Hf O O O Hf O Hf O O O O O O O O Hf O O O Rb Rb O Rb Ga Rb Ga O O O Rb Rb O O", "tags": "10100111100101111100001100001000111111010101001000010001111010110101010022122122122221112121112222212211211121221221111211112212122111212111122211111111111111", "positions_angstrom": [[2.868, 5.196, 10.073], [8.64, 5.703, 7.449], [2.424, 9.796, 9.054], [5.654, 4.928, 6.639], [6.681, 10.021, 8.749], [5.93, 0.954, 9.034], [0.18, 4.406, 11.551], [2.576, 6.255, 11.281], [1.593, 4.794, 9.118], [6.353, 4.644, 8.086], [8.553, 8.902, 7.331], [0.595, 2.919, 12.114], [1.719, 0.686, 8.43], [8.497, 1.566, 11.821], [6.594, 5.879, 10.901], [9.134, 0.114, 11.44], [4.534, 0.781, 9.868], [0.235, 0.323, 11.764], [2.967, 1.622, 5.861], [2.766, 3.223, 5.55], [8.082, 9.222, 8.828], [2.188, 3.916, 7.919], [7.507, 7.829, 9.517], [1.205, 1.581, 11.33], [8.873, 7.211, 5.302], [7.969, 4.474, 8.296], [9.904, 9.843, 5.29], [2.728, 4.519, 6.504], [9.198, 4.988, 11.995], [0.227, 0.651, 5.831], [0.451, 7.987, 6.672], [4.494, 1.259, 5.368], [7.015, 3.534, 12.021], [9.067, 9.97, 9.91], [8.348, 4.347, 9.802], [3.1, 8.302, 9.265], [1.244, 1.578, 9.694], [6.672, 0.108, 11.469], [8.563, 2.838, 5.908], [2.729, 1.45, 11.808], [8.208, 5.837, 5.878], [6.778, 2.032, 9.892], [2.876, 1.287, 7.455], [5.27, 1.843, 12.214], [8.455, 3.114, 7.522], [5.592, 3.574, 5.774], [1.214, 5.611, 11.949], [9.53, 8.482, 6.118], [0.432, 0.506, 7.447], [6.58, 5.996, 5.831], [1.726, 0.815, 5.169], [2.236, 7.67, 10.512], [4.114, 5.325, 6.765], [0.811, 6.047, 8.458], [7.326, 1.817, 5.493], [6.899, 9.44, 12.526], [4.127, 9.806, 12.038], [4.207, 0.808, 11.484], [6.184, 7.396, 10.364], [1.43, 6.865, 7.206], [6.842, 1.896, 11.527], [1.761, 5.754, 6.055], [7.724, 4.728, 11.222], [0.419, 4.129, 9.975], [8.563, 4.352, 5.222], [3.669, 6.616, 12.392], [5.712, 1.647, 7.606], [4.722, 7.83, 9.66], [5.797, 2.002, 6.036], [8.565, 9.468, 12.541], [2.737, 7.598, 7.836], [9.898, 2.016, 5.527], [7.983, 2.438, 21.876], [9.457, 9.437, 23.261], [9.245, 1.451, 18.84], [9.458, 2.437, 23.261], [1.619, 7.686, 22.158], [4.392, 7.592, 18.992], [0.252, 4.185, 23.628], [2.732, 5.936, 21.873], [1.034, 5.451, 17.616], [5.453, 5.938, 21.679], [8.311, 0.688, 23.689], [3.06, 4.187, 23.687], [7.981, 5.94, 21.877], [4.162, 4.439, 19.304], [4.955, 2.284, 19.54], [4.335, 8.305, 13.348], [0.252, 7.687, 23.631], [9.276, 6.824, 18.629], [5.452, 9.437, 21.68], [5.656, 9.51, 19.576], [6.286, 6.209, 17.632], [0.337, 6.014, 19.545], [0.206, 2.436, 21.673], [5.501, 0.686, 23.636], [2.735, 2.437, 21.872], [8.312, 7.689, 23.69], [4.206, 2.436, 23.263], [4.114, 0.373, 19.555], [6.87, 0.688, 22.165], [3.059, 0.688, 23.686], [4.7, 7.063, 15.022], [3.575, 4.49, 16.268], [6.871, 4.188, 22.163], [2.803, 7.306, 16.724], [5.502, 5.988, 19.584], [1.939, 9.019, 16.02], [0.203, 9.436, 21.674], [6.08, 2.126, 17.992], [0.204, 5.937, 21.674], [8.313, 4.19, 23.688], [8.229, 5.521, 17.602], [6.868, 7.688, 22.166], [1.622, 4.185, 22.158], [1.394, 0.869, 19.934], [2.633, 4.12, 17.994], [2.44, 0.688, 18.247], [7.995, 3.606, 16.986], [4.203, 9.436, 23.264], [6.667, 7.707, 20.102], [1.145, 0.146, 16.796], [1.484, 4.233, 19.973], [7.802, 2.74, 18.739], [1.62, 0.687, 22.157], [9.457, 5.937, 23.26], [1.413, 5.763, 14.718], [5.501, 4.186, 23.633], [9.029, 5.881, 15.88], [4.204, 5.936, 23.263], [5.456, 2.436, 21.679], [4.788, 7.903, 17.086], [1.361, 7.539, 20.025], [3.579, 9.698, 17.118], [3.059, 7.687, 23.685], [2.72, 8.997, 14.207], [0.252, 0.688, 23.628], [6.668, 0.731, 20.045], [6.675, 4.121, 19.926], [1.229, 2.604, 17.843], [0.215, 2.561, 19.554], [2.731, 9.437, 21.874], [7.98, 9.438, 21.877], [5.5, 7.687, 23.638], [8.404, 9.505, 16.043], [5.034, 1.254, 15.66], [3.585, 2.288, 18.009], [-0.079, 2.95, 15.422], [3.074, 5.997, 15.399], [6.284, 4.675, 14.779], [0.316, 6.321, 16.093], [6.157, 9.393, 13.954], [6.231, 8.088, 11.863], [9.339, 4.171, 19.19], [0.269, 7.91, 13.002], [9.567, 9.372, 19.355], [6.156, 9.242, 17.628], [0.188, 8.128, 15.894]]}, "run_times": ["melt and quench of 2 cells with the learned potential PET-MAD, 64 runs (158 atoms): 2,617 to 5,335 s each on 4 vCPUs (AMD EPYC, Intel Xeon).", "r²SCAN relaxation, 125 runs (158 atoms): 124 to 1,173 s each on 16 vCPUs (AMD EPYC, Intel Xeon).", "HSE06 single point, 4 runs (158 atoms): 615 to 832 s each on 16 vCPUs (Intel Xeon)."]}